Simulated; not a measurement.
{"formula": "RhSeF", "space_group": "P3m1", "property": "second-order optical susceptibility", "method": {"name": "r²SCAN perturbation theory to third order, for the electrons at low frequency with the ions held, on the structure from r²SCAN+rVV10", "program": "The DFT code, with our own scripts for the figures over directions", "known_error": "In our tests on CdTe, ZnGeP₂, GaAs and ZnO, whose gaps in r²SCAN are under 1.5 eV, the largest entries were 1.2, 1.2, 1.35 and 3.2 times those measured with infrared light (ZnO's by Zu et al., arXiv:2304.14532), and a smaller entry was far rougher."}, "notes": ["The response has local fields but no excitons, and keeps r²SCAN's own gap, which is about 1.1 eV on its k-mesh, though a mesh can miss the band edges.", "d is half of χ⁽²⁾, in Voigt's notation with x along a and z along c. Symmetry, and Kleinman's at low frequency, gives the entries that aren't listed, and all change sign in the inverted crystal.", "A powder's d is Kurtz and Perry's root mean square over orientations, which ignores phase matching. The largest d is a size, without its sign."], "caution": "The crystal's structure or ground state is in some doubt; see the notes after the results.", "values": {"powder_d_pm_per_V": 64.7, "largest_d_with_pump_and_harmonic_polarised_alike_pm_per_V": 98.8, "light_polarised_for_that_d": "at θ = 70° from z and φ = −30° from x", "d_pm_per_V": {"d22": 75.9, "d31": 40.1, "d33": -12.5}, "refractive_indices_for_light_polarised": {"across c": 3.423, "along c": 2.158}, "miller_ratio_pm_per_V": 0.111}, "structure": {"cell": {"a": 3.394, "c": 4.834}, "sites": [["Rh", "1a", 0, 0, 0], ["Se", "1b", "1/3", "2/3", 0.2677], ["F", "1c", "2/3", "1/3", 0.7602]], "relaxed_in": "r²SCAN+rVV10", "starting_structure": "a calculated one from the Open Quantum Materials Database"}, "ground_state": {"method": "r²SCAN+rVV10", "program": "dft", "energy_above_hull_meV_per_atom": 0, "magnetic_order": "none"}, "notes_on_the_results": {"notes": ["Miller's ratio is the powder's d over the cube of the mean linear susceptibility. The run bounds its own numerical error at 0.09 pm/V in an entry of d.", "The remaining notes are on the crystal's structure and ground state.", "In our tests on compounds of Rh, Ir, Pd, Pt or Au with oxygen or a halogen, so narrow a gap in r²SCAN+rVV10 was typically 45 to 65% narrower than HSE06's, which may itself be too wide."]}, "run_times": {"this_property": ["r²SCAN DFPT Raman tensors and χ⁽²⁾ with their ground state (3 atoms, 245 k-points, further k-points of its own for the field's response): 19 s on 16 vCPUs (AMD EPYC)."]}}